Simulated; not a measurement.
{"formula": "Ra2YOsO6", "space_group": "Fm-3m", "property": "electric field gradients and quadrupole couplings", "method": {"name": "r²SCAN", "program": "dft", "known_error": "In our tests on 74 crystals, none a known magnet or with a U, 83 quadrupole couplings lay typically 10% from the measured ones, but small ones can be far off, and in four salts with nearly degenerate d orbitals Fe's Mössbauer splittings were mostly 1.6 to 3 times too large."}, "notes": ["The gradients are for atoms at rest. Vzz is the tensor's principal value of largest size. A coupling is the size of eQVzz/h, for the isotope's tabulated quadrupole moment Q (Stone, IAEA, INDC(NDS)-0833, 2021).", "Spin–orbit coupling is left out, which can move the gradients at and beside Os. In our tests it moved some heavy elements' by next to nothing, and Bi's in Bi₂Se₃ by over half.", "We haven't compared a gradient at Ra with measurement, so the known error doesn't cover it.", "The gradients are those of the magnetic state, whose order, uneven filling of the orbitals or slight distortion can give a site a gradient or an asymmetry that the structure's symmetry forbids. Where it makes a site's atoms differ, the largest is given. An NQR line leaves out the hyperfine field of that order, which would split it.", "The remaining notes are on the crystal's structure and ground state.", "Nearly all the compounds of Ra from which the hull is built are copies of like elements' compounds, so a missing competing phase is likelier than usual.", "The magnetic orders were compared without spin–orbit coupling, which is strong on Os, and can change which is lowest.", "r²SCAN can choose the wrong magnetic order, or give one to a crystal that really has none."], "caution": "The crystal's structure or ground state is in some doubt; see the notes after the results.", "values": {"sites": {"Ra": {"Vzz_1e21_V_per_m2": 0.49, "asymmetry": 0.0}, "Y": {"Vzz_1e21_V_per_m2": -0.27, "asymmetry": 0.0}, "Os": {"Vzz_1e21_V_per_m2": 0.0}, "O": {"Vzz_1e21_V_per_m2": 5.68, "asymmetry": 0.03, "Vzz_axis": "along ⟨100⟩ (towards a neighbouring Os)", "isotope": "17O", "quadrupole_coupling_size_MHz": 3.51, "highest_NQR_line_MHz": 1.05}}}, "structure": {"cell": {"a": 8.456}, "sites": [["Ra", "8c", 0.25, 0.25, 0.25], ["Y", "4a", 0, 0, 0], ["Os", "4b", 0.5, 0.5, 0.5], ["O", "24e", 0.266, 0, 0]], "relaxed_in": "r²SCAN", "starting_structure": "a guess, made by putting other elements into another crystal's structure, with its cell estimated from like compounds, by learned potentials and a fit to DFT's volumes"}, "ground_state": {"method": "r²SCAN", "program": "dft", "energy_above_hull_meV_per_atom": 0, "magnetic_order": "antiferromagnetic"}, "notes_on_the_results": {"notes": ["Among the atoms of O, Vzz lies along 3 different directions.", "By Löwdin's projections, O's p orbital along the axis of Vzz holds 1.56 electrons, and the two across it 1.70 each on average. These counts move charge from anions to cations, so they compare only between sites with like neighbours, and to about 0.03 electron. In our tests an imbalance of under 0.2 electron followed the gradient poorly.", "The remaining notes are on the crystal's structure and ground state.", "Without a U, the gap in r²SCAN of a compound with moments on an open d shell can be several times too narrow."]}, "run_times": {"this_property": ["r²SCAN single point with electric field gradients (20 atoms, 150 k-points, spin-polarised): 17 s on 16 vCPUs (Intel Xeon).", "r²SCAN single point (20 atoms, 150 k-points, spin-polarised): 19 s on 16 vCPUs (Intel Xeon).", "Together these used 9.6 vCPU-minutes."]}}